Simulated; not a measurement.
{"formula": "Ag2CdSiSe4", "space_group": "I-42m", "property": "lattice thermal conductivity", "of": {"temperature_K": 300}, "method": {"name": "the phonons' Boltzmann equation with three-phonon, four-phonon and isotope scattering, and wave-like tunnelling between branches, on forces from r²SCAN+rVV10", "program": "The DFT code, phono3py 4.13 and FourPhonon 1.3, with our own scripts for the force constants", "known_error": "In our tests near 300 K, some in PBEsol, crystals that were too anharmonic for this method or had imaginary modes came out at 0.3 to 4 times the measured value."}, "notes": ["The crystal is taken as perfectly ordered, and any mixing of its elements on one kind of site, as in a solid solution, would usually lower the conductivity, and greatly if their masses differ widely.", "Wavevectors q are in the reciprocal axes of the conventional cell.", "The remaining notes are on the crystal's structure and ground state.", "Another structure of this formula, one from our own calculations in space group I-4, lies 12 meV per atom below the crystal.", "r²SCAN+rVV10 puts Cu's and Ag's filled d levels too high, so such a compound's gap is typically 0.6 to 1.1 eV too narrow, and can close."], "caution": "Some of these results are doubtful; see the notes after them.", "values": {"conductivity_W_per_m_K": null}, "structure": {"cell": {"a": 5.805, "c": 12.01}, "sites": [["Ag", "4d", 0, 0.5, 0.25], ["Cd", "2a", 0, 0, 0], ["Si", "2b", 0, 0, 0.5], ["Se", "8i", 0.2217, 0.2217, 0.3846]], "relaxed_in": "r²SCAN+rVV10", "starting_structure": "a calculated one, made by putting other elements into a structure from the Materials Project or the Crystallography Open Database and relaxing it with the learned potential PET-OMat"}, "ground_state": {"method": "r²SCAN+rVV10", "program": "dft", "energy_above_hull_meV_per_atom": 30, "magnetic_order": "none"}, "notes_on_the_results": {"notes": ["The conductivity isn't settled, since at 300 K the calculated widths of its phonons are on average 12.8% of their frequencies, and we trust this perturbation theory only up to 8%. Without four-phonon scattering, whose calculated rates are unsure once they are so high, the mean width would be 8.3%. The fitted force constants give no imaginary phonon.", "The solution itself came to 0.36 W/(m K), as a mean over directions. That and the figures below may be far off, and count as no values. In our tests, crystals that were too anharmonic mostly came out at 0.4 to 0.9 times their measured conductivities, but CuI at 4 times. The force constants were fitted to the forces in 140 randomly displaced supercells, with Born charges found by perturbation theory with r²SCAN.", "By direction, the solution came to 0.40 W/(m K) in the plane of a and b, and 0.30 along c.", "The heat capacity is 1.54 MJ/(m³ K). In displacements as large as classical thermal motion's, the cubic forces are 22% of the harmonic ones. The strongest bonds set that figure, which says little of a loosely held atom. Over all the modes, most of which carry little heat, the phonons' widths are on average 12.8% of their frequencies, and would be 8.3% without four-phonon scattering. Four-phonon collisions make 36% of the scattering of those that carry the heat.", "Half of the heat is carried by phonons below 42 cm⁻¹, and nine tenths below 126, in a spectrum that reaches 426 and whose widest gap runs from 223 to 381. Half is carried by free paths of over 1.7 nm, in modes that hold 3.1% of the heat capacity. Half is carried by phonons that are faster than 1.1 km/s, and half by those that live longer than 1.2 ps. These medians follow whichever modes still carry the heat, so more scattering can raise them.", "By frequency, in steps of 20 cm⁻¹ from zero, the shares of the heat are 26, 22, 11, 18, 11, 0, 4, 1 and 2%, with 5% above 180. By branch, counted from the lowest at each wavevector, the first 6 carry 8, 23, 10, 3, 5 and 7%, and the other 18 together 44%.", "These are the 8 modes with the largest shares of the heat on this mesh of 1,210 wavevectors, each with its number of equivalent wavevectors, its frequency, speed and lifetime, and their joint share: branch 2 at q = (1/11, 0, 0), ×4, 9 cm⁻¹, 1.8 km/s, 28 ps, 6.1%; branch 2 at q = (2/11, 1/11, 1/5), ×16, 18 cm⁻¹, 1.6 km/s, 6.3 ps, 2.8%; branch 1 at q = (1/11, 0, 1/5), ×8, 10 cm⁻¹, 1.1 km/s, 14 ps, 2.1%; branch 3 at q = (0, 0, 1/5), ×2, 20 cm⁻¹, 3.5 km/s, 3.4 ps, 1.6%; branch 3 at q = (1/11, 0, 0), ×4, 18 cm⁻¹, 3.1 km/s, 2.4 ps, 1.5%; branch 5 at q = (1/11, 0, 1/5), ×8, 29 cm⁻¹, 2.7 km/s, 1.6 ps, 1.4%; branch 2 at q = (2/11, 1/11, 0), ×8, 21 cm⁻¹, 1.6 km/s, 5.4 ps, 1.4%; branch 1 at q = (1/11, 1/11, 0), ×4, 9 cm⁻¹, 1.1 km/s, 20 ps, 1.4%. The modes nearest Γ also stand for the longer waves that the mesh misses, so their shares, and those of the lowest frequencies, depend on the mesh. The four-phonon rates are sampled at random, so the lifetime and share of a mode that is scattered mostly that way can be far off.", "It would be 38% higher without four-phonon scattering, the same with one isotope of each element, and the same by relaxation times, which treat every collision as resisting the flow. Tunnelling between modes gives 50% of it, or 0.18 W/(m K), which is left out of the shares of the heat above. Our own correction for the longest sound waves, which phono3py's mesh samples poorly, gives 4% of the conductivity. In grains of 100 nm, whose walls scatter every phonon, it is 0.35 W/(m K), or 97% as much. Of the heat in those grains, tunnelling aside, half is carried below 48 cm⁻¹ and nine tenths below 128, and the lowest three branches carry 38%. With the bulk crystal's tunnelling, the conductivity within such a grain is 0.38 W/(m K) along a, 0.38 along b and 0.29 along c. Tunnelling isn't calculated again for the mean values without four-phonon scattering, with one isotope of each element and in grains, but is held at 0.18 W/(m K).", "By the fitted force constants, the lowest optical mode at Γ is 23 cm⁻¹, moving the atoms mostly perpendicular to c, with 37% of its kinetic energy on Ag, 33% on Cd and 30% on Se; and the lowest mode of the waves that double the cell, at the zone-boundary point q = (0, 0, 1), is 8 cm⁻¹, with 69% of its kinetic energy on Ag and 31% on Se. Under 40 cm⁻¹ the fit can be off by tens of cm⁻¹, and can hide a weak instability.", "At 300 K its phonons are strongly damped. Heat then also shifts their frequencies, which is left out, and can change the value by a third or more.", "In its harmonic spectrum, by frozen waves, a mode at Γ or on the zone's boundary is too soft, beside the calculation's noise, to be sure of its frequency or that it's real."]}, "run_times": {"this_property": ["Drawing of randomly displaced supercells: 1 s on 4 vCPUs (AMD EPYC).", "r²SCAN+rVV10 single point, 116 runs: from 10 s (40 atoms, 6 k-points) to 29 s (24 atoms, 32 k-points) on 16 vCPUs (AMD EPYC), summing to 29 min.", "r²SCAN+rVV10 single point, 28 runs (24 atoms): from 18 s (9 k-points) to 31 s (12 k-points) on 4 vCPUs (AMD EPYC), summing to 12 min.", "r²SCAN DFPT permittivity and Born charges with their ground state (8 atoms, 147 k-points, 8×8×8 k-mesh for the density and further k-points of its own for the field's response): 89 s on 16 vCPUs (AMD EPYC).", "phono3py and FourPhonon, phonon Boltzmann transport with three-phonon scattering and randomly sampled four-phonon processes, after a fit of force constants to given forces (8 atoms, 1,210 three-phonon q-points): 2.2 min on 16 vCPUs (AMD EPYC).", "Together these used 9.6 vCPU-hours."]}}